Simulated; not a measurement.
{"formula": "La2S3", "space_group": "Pnma", "property": "relaxed structure and ground state", "method": {"name": "vdW-DF3-opt2", "program": "VASP 6.6.1", "in_general": "The crystal is relaxed with density functional theory in VASP, a plane-wave PAW code, using vdW-DF3-opt2, a nonlocal van der Waals functional, with spin. DFT starts from a learned potential's guess (PET-MAD or PET-OMat) where that lies near the starting structure, and from the starting structure too where the guess goes far. A few collinear magnetic orders are tried wherever a moment survives, and the relaxation keeps the starting symmetry unless such an order lowers it. All this is at 0 K, for perfectly ordered crystals, without zero-point energy, spin–orbit coupling or a Hubbard U. VASP gives the energies, forces and stresses, and our own optimiser moves the atoms and the cell, with the stress corrected for the finite cutoff."}, "values": {"volume_Å3_per_atom": 24.58, "density_g_per_cm3": 5.05, "formation_energy_eV_per_atom": -2.325, "band_gap_eV": 0.93, "least_direct_gap_eV": 0.93, "magnetic_order": "none"}, "structure": {"cell": {"a": 7.544, "b": 4.137, "c": 15.749}, "sites": [["La", "4c", 0.1438, 0.25, 0.2046], ["La", "4c", 0.2646, 0.25, 0.9559], ["S", "4c", 0.0087, 0.25, 0.3899], ["S", "4c", 0.1458, 0.25, 0.78], ["S", "4c", 0.3712, 0.25, 0.567]], "relaxed_in": "vdW-DF3-opt2", "starting_structure": "a measured one from the Crystallography Open Database", "before_relaxation": {"space_group": "Pnma", "cell": {"a": 7.66, "b": 4.22, "c": 15.95}, "sites": [["La", "4c", 0.146, 0.25, 0.204], ["La", "4c", 0.265, 0.25, 0.955], ["S", "4c", 0.009, 0.25, 0.391], ["S", "4c", 0.144, 0.25, 0.779], ["S", "4c", 0.371, 0.25, 0.566]]}}, "measured": ["Measured at an unlisted temperature: a = 7.660 Å, b = 4.220 Å and c = 15.950 Å (Materials Research Bulletin 4, 227, 1969; COD 1527122). The relaxed volume is 4.7% smaller. In the measured cell, the relaxed fractional coordinates put every atom within 0.03 Å of its measured place."], "notes_on_the_results": {"notes": ["Relaxed La₂S₃: space group Pnma, 20 atoms in the primitive cell, 24.58 Å³ per atom, 5.05 g/cm³", "Neighbours: La1 has 8 S at 2.86 to 3.13 Å. La2 has 7 S at 2.88 to 3.05 Å. S1 has 5 La at 2.88 to 3.13 Å. S2 has 5 La (2 at 2.86, 1 at 2.91 and 2 at 3.02 Å). S3 has 5 La (2 at 2.90, 1 at 2.99 and 2 at 3.00 Å).", "Formation energy: −2.325 eV per atom, from double hcp La (space group P6_3/mmc) and orthorhombic S₈ (space group Fddd).", "Magnetism: no moments survive from a start with parallel spins.", "Band gap (vdW-DF3-opt2): 0.93 eV, direct, at Γ."]}, "run_times": {"this_calculation": ["VASP, vdW-DF3-opt2 single point, 3 runs (20 atoms): from 2.2 min (12 k-points, spin-polarised, light settings) to 3.5 min (40 k-points) on 32 vCPUs (AMD EPYC), summing to 8.9 min.", "The learned potential PET-OMat, finite-difference Hessian to precondition DFT's relaxation, 2 runs (20 atoms): 8 to 9 s each on 4 vCPUs (AMD EPYC).", "VASP, vdW-DF3-opt2 relaxation, 2 runs (20 atoms): 4.3 min (24 k-points, 3 steps) and 7.8 min (12 k-points, 5 steps) on 32 vCPUs (AMD EPYC).", "VASP, vdW-DF3-opt2 single point with band energies (20 atoms, 40 k-points, bands at 90 k-points): 10 min on 32 vCPUs (AMD EPYC).", "Together these used 17 vCPU-hours."]}}